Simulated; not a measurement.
{"formula": "Eu2HoTaO6", "space_group": "P2_1/c", "property": "electric field gradients and quadrupole couplings", "method": {"name": "r²SCAN", "program": "our DFT code", "known_error": "In our tests on 74 crystals, none a known magnet or with a U, 83 quadrupole couplings lay typically 10% from the measured ones, but small ones can be far off, and in four salts with nearly degenerate d orbitals Fe's Mössbauer splittings were mostly 1.6 to 3 times too large."}, "notes": ["The gradients are for atoms at rest. Vzz is the tensor's principal value of largest size. A coupling is the size of eQVzz/h, for the isotope's tabulated quadrupole moment Q (Stone, IAEA, INDC(NDS)-0833, 2021). A site's number counts its element's sites in the structure's order.", "Spin–orbit coupling is left out, which can move the gradients at and beside Eu and Ta. In our tests it moved some heavy elements' by next to nothing, and Bi's in Bi₂Se₃ by over half.", "We haven't compared a gradient at Eu with measurement, so the known error doesn't cover it.", "The gradients are those of the magnetic state, whose order, uneven filling of the orbitals or slight distortion can give a site a gradient or an asymmetry that the structure's symmetry forbids. Where it makes a site's atoms differ, the largest is given. An NQR line leaves out the hyperfine field of that order, which would split it.", "Any hyperfine field from the 4f moments of Ho is left out.", "The remaining notes are on the crystal's structure and ground state.", "Ho is calculated as trivalent, with its 4f electrons held in the core, so their moment and levels are left out. Its PAW file is pslibrary's, regenerated with an added f projector that was set by agreement with VASP.", "r²SCAN can make the volume of a compound of divalent Eu 5% too small.", "r²SCAN puts europium's filled 4f states too high, so the real gap may be much wider than r²SCAN's.", "r²SCAN can choose the wrong magnetic order, or give one to a crystal that really has none."], "caution": "Some of these results are doubtful; see the notes after them.", "structure": {"cell": {"a": 5.75, "b": 5.871, "c": 9.983, "beta": 124.93}, "sites": [["Eu", "4e", 0.2621, 0.0456, 0.7497], ["Ho", "2a", 0, 0, 0], ["Ta", "2d", 0.5, 0, 0.5], ["O", "4e", 0.1738, 0.0275, 0.2649], ["O", "4e", 0.2694, 0.6962, 0.0464], ["O", "4e", 0.3582, 0.2233, 0.0509]], "relaxed_in": "r²SCAN", "starting_structure": "a calculated one from the Materials Project"}, "values": {"sites": {"Eu": {"Vzz_1e21_V_per_m2": -10.6, "asymmetry": 0.14, "isotope": "151Eu", "quadrupole_coupling_size_MHz": 232, "highest_NQR_line_MHz": 69.2}, "Ho": {"Vzz_1e21_V_per_m2": null}, "Ta": {"Vzz_1e21_V_per_m2": -4.68, "asymmetry": 0.79, "isotope": "181Ta", "quadrupole_coupling_size_MHz": 359, "highest_NQR_line_MHz": 71.8}, "O1": {"Vzz_1e21_V_per_m2": -0.74, "asymmetry": 0.59, "Vzz_axis": "at 63° to its shortest bond (to Ta)", "isotope": "17O", "quadrupole_coupling_size_MHz": 0.46, "highest_NQR_line_MHz": 0.13}, "O2": {"Vzz_1e21_V_per_m2": 1.26, "asymmetry": 0.58, "Vzz_axis": "at 84° to its shortest bond (to Ta)", "isotope": "17O", "quadrupole_coupling_size_MHz": 0.783, "highest_NQR_line_MHz": 0.222}, "O3": {"Vzz_1e21_V_per_m2": 1.2, "asymmetry": 0.95, "Vzz_axis": "at 85° to its shortest bond (to Ta)", "isotope": "17O", "quadrupole_coupling_size_MHz": 0.741, "highest_NQR_line_MHz": 0.198}}}, "ground_state": {"method": "r²SCAN", "program": "our DFT code", "energy_above_hull_meV_per_atom": 0, "magnetic_order_without_the_4f_moments_of_Ho": "antiferromagnetic"}, "notes_on_the_results": {"notes": ["In 10²¹ V/m², Vzz comes out as +3.57 (asymmetry 0.25) at Ho. That isn't given as a value, since the 4f electrons are frozen as a round shell, which leaves out their own gradient.", "By Löwdin's projections, O1's p orbital along the axis of Vzz holds 1.66 electrons, and the two across it 1.65 each on average; O2's p orbital along the axis of Vzz holds 1.65 electrons, and the two across it 1.66 each on average; O3's p orbital along the axis of Vzz holds 1.65 electrons, and the two across it 1.66 each on average. These counts move charge from anions to cations, so they compare only between sites with like neighbours, and to about 0.03 electron. In our tests an imbalance of under 0.2 electron followed the gradient poorly.", "Where the asymmetry is near 1, Vzz's sign and axis say little.", "The remaining notes are on the crystal's structure and ground state.", "Learned potentials relaxed some other structures of this formula and put them higher, and DFT didn't calculate them, so one may still be lower.", "Going by its formulas, the lowest mixture of competing phases holds more trivalent Eu than the crystal does. r²SCAN binds that ion too weakly, and so puts the crystal too low against that mixture.", "A further run in VASP shows that spin–orbit coupling may open, close or invert a gap in the ground state."]}, "run_times": {"this_property": ["Our DFT code, r²SCAN single point with electric field gradients (20 atoms, 150 k-points, spin-polarised): 97 s on 16 vCPUs (AMD EPYC).", "Our DFT code, r²SCAN single point (20 atoms, 150 k-points, spin-polarised): 72 s on 16 vCPUs (AMD EPYC).", "Together these used 45 vCPU-minutes."]}}